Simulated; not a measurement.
{"formula": "ZrCl2", "space_group": "R3m", "property": "a calculation that gave no result", "of": "relaxed structure and ground state", "method": {"name": "AM05", "program": "VASP 6.6.1", "in_general": "The crystal is relaxed with density functional theory in VASP, a plane-wave PAW code, using AM05, a GGA functional, with spin. DFT starts from a learned potential's guess (PET-MAD or PET-OMat) where that lies near the starting structure, and from the starting structure too where the guess goes far. A few collinear magnetic orders are tried wherever a moment survives, and the relaxation keeps the starting symmetry unless such an order lowers it. All this is at 0 K, for perfectly ordered crystals, without zero-point energy, spin–orbit coupling, a Hubbard U or long-range dispersion forces. VASP gives the energies, forces and stresses, and our own optimiser moves the atoms and the cell, with the stress corrected for the finite cutoff."}, "notes": ["Its times may leave out other runs that it had begun."], "structure": {"relaxed_in": null, "starting_structure": "a measured one from the Crystallography Open Database", "before_relaxation": {"space_group": "R3m", "cell": {"a": 3.382, "c": 19.38}, "sites": [["Zr", "3a", 0, 0, 0], ["Cl", "3a", 0, 0, 0.246], ["Cl", "3a", 0, 0, 0.421]]}}, "notes_on_the_results": {"notes": ["The electrons did not reach self-consistency."]}, "run_times": {"this_calculation": ["VASP, AM05 single point, with its SCF unconverged, 2 runs (3 atoms, 81 k-points, spin-polarised, light settings): 3.2 to 3.6 min each on 16 vCPUs (AMD EPYC).", "VASP, check of an input that wasn't run, unfinished: 1 s on 16 vCPUs (Intel Xeon).", "Together these used 1.8 vCPU-hours."]}}